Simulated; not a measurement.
{"formula": "HgIn2Te4", "space_group": "I-4", "property": "relaxed structure and ground state", "method": {"name": "SCAN", "program": "VASP 6.6.1", "in_general": "The crystal is relaxed with density functional theory in VASP, a plane-wave PAW code, using SCAN, a meta-GGA functional, with spin. DFT starts from a learned potential's guess (PET-MAD or PET-OMat) where that lies near the starting structure, and from the starting structure too where the guess goes far. A few collinear magnetic orders are tried wherever a moment survives, and the relaxation keeps the starting symmetry unless such an order lowers it. All this is at 0 K, for perfectly ordered crystals, without zero-point energy, spin–orbit coupling, a Hubbard U or long-range dispersion forces. VASP gives the energies, forces and stresses, and our own optimiser moves the atoms and the cell, with the stress corrected for the finite cutoff.", "caveats": ["Spin–orbit coupling, which is left out, may narrow this gap. In our tests on 257 tellurides, pooled over methods from PBE and r²SCAN to hybrids and G₀W₀, it took 0.2 eV off the gap in the median, and up to 0.6.", "Two orderings of Hg and In have been reported. This is the one in I-4, and the one in I-42m is calculated apart."]}, "values": {"volume_Å3_per_atom": 35.49, "density_g_per_cm3": 6.29, "formation_energy_eV_per_atom": -0.337, "band_gap_eV": 0.73, "least_direct_gap_eV": 0.73, "magnetic_order": "none"}, "structure": {"cell": {"a": 6.301, "c": 12.515}, "sites": [["Hg", "2a", 0, 0, 0], ["In", "2b", 0, 0, 0.5], ["In", "2c", 0, 0.5, 0.25], ["Te", "8g", 0.226, 0.273, 0.6366]], "relaxed_in": "SCAN", "starting_structure": "a measured one from the Crystallography Open Database", "before_relaxation": {"space_group": "I-4", "cell": {"a": 6.186, "c": 12.37}, "sites": [["Hg", "2a", 0, 0, 0], ["In", "2b", 0, 0, 0.5], ["In", "2c", 0, 0.5, 0.25], ["Te", "8g", 0.23, 0.27, 0.635]]}}, "measured": ["Measured at an unlisted temperature: a = 6.186 Å and c = 12.370 Å (Hahn et al., Zeitschrift für anorganische und allgemeine Chemie 279, 241, 1955; COD 1537380). The relaxed volume is 5.0% larger. In the measured cell, the relaxed fractional coordinates put every atom within 0.04 Å of its measured place."], "notes_on_the_results": {"notes": ["Relaxed HgIn₂Te₄: space group I-4, 7 atoms in the primitive cell, 35.49 Å³ per atom, 6.29 g/cm³", "Neighbours: Hg has 4 Te at 2.82 Å [HgTe₄ tetrahedron, angles 105 to 112°]. In1 has 4 Te at 2.81 Å [InTe₄ tetrahedron, angles 105 to 112°]. In2 has 4 Te at 2.82 Å [InTe₄ tetrahedron, angles 105 to 120°]. Te has 2 In at 2.81 and 2.82 Å and 1 Hg at 2.82 Å.", "Formation energy: −0.337 eV per atom, from simple cubic Hg (space group Pm-3m; SCAN puts this form 1 meV per atom lower than α-Hg), tetragonal In (space group I4/mmm) and trigonal Te (space group P3_121).", "Magnetism: no moments survive from a start with parallel spins.", "Band gap (SCAN): 0.73 eV, direct, at Γ. Spin–orbit coupling, which is left out, may narrow this gap. In our tests on 257 tellurides, pooled over methods from PBE and r²SCAN to hybrids and G₀W₀, it took 0.2 eV off the gap in the median, and up to 0.6."]}, "run_times": {"this_calculation": ["VASP, SCAN single point, 2 runs (7 atoms): 1.7 min (16 k-points, spin-polarised, light settings) and 3.2 min (128 k-points) on 4 vCPUs (AMD EPYC).", "The learned potential PET-OMat, finite-difference Hessian to precondition DFT's relaxation, 2 runs (7 atoms): 8 to 10 s each on 4 vCPUs.", "VASP, SCAN relaxation, 2 runs (7 atoms): 4.2 min (36 k-points, 4 steps) and 4.2 min (75 k-points, 3 steps) on 16 vCPUs (AMD EPYC).", "VASP, SCAN single point with band energies (7 atoms, 75 k-points, bands at 83 k-points): 3.2 min on 16 vCPUs (Intel Xeon).", "Together these used 3.4 vCPU-hours."]}}